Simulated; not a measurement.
{"formula": "Na2CuAlF7", "space_group": "Imma", "property": "altermagnetism and spin splitting", "method": {"name": "r²SCAN+U (U = 3 eV on Cu)", "program": "dft", "known_error": "Its classing of a given order agreed with a second analysis for all 137 antiferromagnets in our tests, and r²SCAN overstated the largest splitting by 40% in the one metal that we set against photoemission (Yang et al., arXiv:2405.12575)."}, "notes": ["These values belong to the calculated collinear order, which may well not be the real one, and another order would have others.", "The remaining notes are on the crystal's structure and ground state.", "In our tests on five chlorides and bromides, the gap in r²SCAN with a U was up to 1.5 eV too narrow. We have tested no fluoride, whose gap may be several eV too narrow.", "r²SCAN+U can choose the wrong magnetic order, or give one to a crystal that really has none."], "caution": "Some of these results are doubtful; see the notes after them.", "values": {"is_altermagnet": true, "largest_spin_moment_within_a_sphere_μB": 0.82, "wave_type": "d", "mean_splitting_in_the_top_1_eV_of_filled_states_eV": 0.004, "mean_splitting_in_the_bottom_1_eV_of_empty_states_eV": 0.012, "largest_splitting_in_those_filled_states_eV": 0.018, "is_clearly_below_other_sorts_of_order": false, "best_other_order_less_best_altermagnet_meV_per_magnetic_atom": 0.0}, "structure": {"cell": {"a": 6.891, "b": 10.179, "c": 7.429}, "sites": [["Na", "4a", 0, 0, 0], ["Na", "4c", 0.25, 0.25, 0.25], ["Cu", "4d", 0.25, 0.25, 0.75], ["Al", "4b", 0, 0, 0.5], ["F", "4e", 0, 0.25, 0.8563], ["F", "8h", 0, 0.0798, 0.2773], ["F", "16j", 0.1906, 0.1124, 0.5588]], "relaxed_in": "r²SCAN+U (U = 3 eV on Cu)", "starting_structure": "a calculated one from the Open Quantum Materials Database"}, "ground_state": {"method": "r²SCAN+U", "program": "dft", "energy_above_hull_meV_per_atom": 13, "magnetic_order": "antiferromagnetic"}, "notes_on_the_results": {"notes": ["In the calculated order, spins are opposed in all of the Cu–Cu pairs at 3.45 Å. The real crystal's pattern can be another.", "It is an altermagnet, of d-wave type. No translation or inversion takes one spin's atoms to the other's, but a twofold rotation does. So the two spins' bands are split, with a sign that changes across two surfaces through Γ. Of the orders that were searched, the best that isn't an altermagnet lies within 0.5 meV per Cu of it, which is too close to rank. That compares the best order of each sort on the structure and k-points of the search's rougher runs, and so leaves out what each gains by relaxing. An order that alternates from cell to cell is no altermagnet. For each of the 4 distinct ways to double the cell, the one that is most like this order was also run, with no atom moved from this order's own relaxed structure. The lowest of those, which alternates across the (011) planes, lies within 0.5 meV per Cu of it, which is too close to rank. The energy that is given for the best other order counts the lowest of the doubled cells too.", "The splittings leave out spin–orbit coupling, and are between each band and the same band of the other spin at its k-point. A mean splitting is over a mesh of 251 k-points that is skewed to keep off the planes where symmetry allows no splitting. The largest splitting found in the top 1 eV of the filled states is 0.018 eV, between −0.07 and −0.05 eV from the valence top, at the zone-boundary point k = (0.5, 0, 0.5). Bands are paired in order of energy, which understates a splitting where they cross. Here k is in the reciprocal axes of the conventional cell."]}, "run_times": {"this_property": ["r²SCAN+U single point with band energies (22 atoms, 144 k-points, bands at 125 k-points, spin-polarised): 17 s on 16 vCPUs (AMD EPYC).", "r²SCAN+U single point, 5 runs (spin-polarised): from 19 s (22 atoms, 128 k-points) to 58 s (44 atoms, 64 k-points) on 16 vCPUs (Intel Xeon), summing to 3.4 min.", "Together these used 58 vCPU-minutes."]}}